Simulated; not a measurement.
{"formula": "Bi(TeO3)I", "space_group": "P2_1/c", "property": "surface energy and band edges", "of": {"face": "(1 0 0)", "termination": "I, with Te at 1.17 Å beneath it as cut"}, "method": {"name": "r²SCAN+rVV10 on a slab, with HSE06 for the band edges that are marked so", "program": "dft", "known_error": "In our tests on ten faces, ionisation energies were on average 0.4 eV off in HSE06 and 0.8 in r²SCAN, and up to 1.1 and 1.7 too low (MgO), and seven faces' affinities 0.3 and 0.4 eV off on average, and up to 0.9 and 1.2; the surface energy is untested."}, "notes": ["Layers, chains or molecules can stay where the learned potential left them, with forces under the limit, so the outer atoms' moves are unsure.", "The cut breaks no bond between nearest neighbours.", "The slab is bare and stoichiometric. A learned potential (PET-OMat) chose its cut and starting positions, from which r²SCAN+rVV10 relaxed it, with its middle held. A reconstruction may have been missed.", "The remaining notes are on the crystal's structure and ground state.", "Without spin–orbit coupling, a wide gap in r²SCAN+rVV10 of an oxide of Bi is typically within about 10% of the measured edge of absorption.", "With spin–orbit coupling a gap in r²SCAN+rVV10 is usually too narrow, so it needn't be nearer the real one than the gap without."], "caution": "The crystal's structure or ground state is in some doubt; see the notes after the results.", "values": {"surface_energy_J_per_m2": 0.17, "cleavage_energy_meV_per_A2": 20.8, "ionisation_energy_eV": 6.46, "electron_affinity_eV": 3.76, "ionisation_energy_hse06_eV": 6.81, "electron_affinity_hse06_eV": 3.51, "gap_at_face_eV": 2.71, "tensile_surface_stress_averaged_over_directions_N_per_m": 0.1, "outer_atoms_move_out_from_slab_middle_A": {"I": 0.02}}, "structure": {"cell": {"a": 9.074, "b": 7.078, "c": 8.014, "beta": 104.23}, "sites": [["Bi", "4e", 0.0951, 0.1265, 0.328], ["Te", "4e", 0.2371, 0.6784, 0.507], ["I", "4e", 0.3705, 0.1636, 0.6474], ["O", "4e", 0.0696, 0.6473, 0.9721], ["O", "4e", 0.1084, 0.0029, 0.8748], ["O", "4e", 0.2093, 0.6202, 0.7273]], "relaxed_in": "r²SCAN+rVV10", "starting_structure": "a calculated one from the Materials Project", "slab": {"atoms": 72, "thickness_A": 26.4, "surface_cell": {"a": 7.08, "b": 8.01, "gamma": 90.0}}}, "ground_state": {"method": "r²SCAN+rVV10", "program": "dft", "energy_above_hull_meV_per_atom": 0, "magnetic_order": "none"}, "notes_on_the_results": {"notes": ["The values leave out spin–orbit coupling, which takes the crystal's gap from 2.71 to 2.30 eV, and can move both band edges.", "The remaining notes are on the crystal's structure and ground state.", "Learned potentials relaxed some other structures of this formula and put them higher, and DFT didn't calculate them, so one may still be lower.", "The ground state's band edges weren't searched for again with spin–orbit coupling, so its gap with that may be too wide."]}, "run_times": {"this_property": ["The learned potential PET-OMat, first guess at the structure, which DFT may not use (24 atoms): 13 s on 4 vCPUs (Intel Xeon).", "The learned potential PET-OMat, screening and relaxations of candidate slabs, 3 runs (at most 128 atoms): from 1.9 min (1 face) to 8.6 min (15 faces) on 16 vCPUs, summing to 13 min.", "r²SCAN+rVV10 relaxation in a fixed cell, 8 runs (cell with vacuum): from 29 s (48 atoms, 6 k-points, 7 steps) to 1.7 min (120 atoms, 2 k-points, 6 steps) on 16 vCPUs (AMD EPYC), summing to 8.9 min.", "r²SCAN+rVV10 single point, 14 runs: from 9 s (24 atoms, 30 k-points) to 90 s (120 atoms, 6 k-points, cell with vacuum) on 16 vCPUs (AMD EPYC), summing to 7.8 min.", "r²SCAN+rVV10 single point (24 atoms, 3×3×3 k-mesh): 24 s on 4 vCPUs (Intel Xeon).", "r²SCAN+rVV10 single point with band energies, 4 runs (cell with vacuum): from 70 s (72 atoms, 9 k-points, bands at 16 k-points) to 4.5 min (120 atoms, 6 k-points, bands at 17 k-points) on 16 vCPUs (AMD EPYC), summing to 11 min.", "r²SCAN+rVV10 single point with band energies, 2 runs (24 atoms, bands at 1 k-point): 16 s (18 k-points) and 20 s (24 k-points) on 4 vCPUs (AMD EPYC).", "HSE06 single point with band energies (24 atoms, 24 k-points, bands at 3 k-points): 30 s on 32 vCPUs (AMD EPYC).", "HSE06 single point, 4 runs (cell with vacuum): from 81 s (48 atoms, 4 k-points) to 2.1 min (72 atoms, 2 k-points) on 16 vCPUs (AMD EPYC), summing to 7.4 min.", "Together these used 13 vCPU-hours.", "These runs were for 4 cuts of its faces together."]}}